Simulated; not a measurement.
{"formula": "Ni3TeO6", "space_group": "R3", "property": "the band gap in LAK, TASK, mTASK or HLE17, semilocal stand-ins for a hybrid", "method": {"name": "a meta-GGA made for gaps, starting from the crystal as relaxed in r²SCAN+U (U = 2.4 eV on Ni)", "program": "VASP 6.6.1", "settings": {"functional": "LAK"}, "run_in": "LAK", "in_general": "Each meta-GGA is self-consistent on the ground state's structure and magnetic order, without spin–orbit coupling. Against measured gaps, our mean signed errors for s–p semiconductors and for insulators over 4.5 eV were: TASK +0.1 and −0.5 eV, mTASK +0.4 and +0.5, LAK −0.2 and −2.4, HLE17 −0.3 and −1.7, and r²SCAN −0.6 and −2.5. All were low for oxides with empty d shells, and TASK averaged −0.7 in oxides and fluorides. VASP gives the levels, and our own scripts find the band edges. Any check in GPAW calls Libxc through a wrapper of our own for LAK and HLE17, and makes some of its PAW files afresh."}, "values": {"band_gap_in_LAK_in_eV": 2.07, "excess_of_the_least_direct_gap_over_the_band_gap_in_LAK_in_eV": 0.06}, "structure": {"cell": {"a": 5.117, "c": 13.805}, "sites": [["Ni", "3a", 0, 0, 0], ["Ni", "3a", 0, 0, 0.2026], ["Ni", "3a", 0, 0, 0.4933], ["Te", "3a", 0, 0, 0.694], ["O", "9b", 0.0309, 0.6916, 0.7641], ["O", "9b", 0.0406, 0.3706, 0.2694]], "relaxed_in": "r²SCAN+U (U = 2.4 eV on Ni)", "starting_structure": "a measured one from the Crystallography Open Database"}, "notes_on_the_results": {"notes": ["Band gap in LAK, by VASP, on the structure and in the magnetic order that r²SCAN+U gave: 2.07 eV, indirect. The least direct gap is 2.13 eV. That is in the zone of the magnetic cell, which is twice as large as the crystal's primitive cell and folds its bands.", "Band gap in r²SCAN+U itself, by our DFT code in the ground state: 2.37 eV, indirect.", "Moments within atomic spheres in LAK: Ni 1.67 μB (r²SCAN+U has 1.69)."]}, "run_times": {"this_calculation": ["VASP, LAK ground state and band-edge search, including its r²SCAN start (20 atoms, 49 k-points, spin-polarised): 19 min on 16 vCPUs (Intel Xeon)."]}}